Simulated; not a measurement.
{"formula": "La3RuAl3Sn2", "space_group": "P-62m", "property": "Mössbauer parameters", "of": {"nucleus": "119Sn"}, "method": {"name": "r²SCAN", "program": "dft", "known_error": "In our tests its isomer shifts missed 27 measured ones by 0.12 mm/s on average, and its splittings were typically a quarter off, and too large for tin(II)."}, "notes": ["The parameters are for atoms at rest. Velocities are for the γ ray of 23.87 keV. The splitting has the sign of eQVzz, for the excited level's tabulated quadrupole moment Q of −132 mb (Stone, IAEA, INDC(NDS)-0833, 2021).", "The isomer shift is against CaSnO₃ or SnO₂, from the density at the nucleus by a straight line that is fitted to the measured shifts of 27 sites. How well it ranks similar crystals hasn't been tested.", "Spin–orbit coupling is left out, which can move the gradients at and beside Sn. In our tests it moved some heavy elements' by next to nothing, and Bi's in Bi₂Se₃ by over half."], "values": {"sites": {"Sn": {"isomer_shift_mm_per_s": 1.93, "quadrupole_splitting_mm_per_s": 1.52, "Vzz_1e21_V_per_m2": -18.3, "asymmetry": 0, "Vzz_axis": "along c"}}}, "structure": {"cell": {"a": 7.513, "c": 4.572}, "sites": [["La", "3f", 0.3889, 0, 0], ["Ru", "1a", 0, 0, 0], ["Al", "3g", 0.7902, 0, 0.5], ["Sn", "2d", "1/3", "2/3", 0.5]], "relaxed_in": "r²SCAN", "starting_structure": "a guess, made by putting other elements into a known structure and scaling its cell"}, "ground_state": {"method": "r²SCAN", "program": "dft", "energy_above_hull_meV_per_atom": 113, "magnetic_order": "none"}, "notes_on_the_results": {"notes": ["By Löwdin's projections, Sn's valence shell holds 1.31 s and 2.98 p electrons, of which the p orbital along the axis of Vzz holds 1.11 electrons, and the two across it 0.93 each on average. These counts move charge from anions to cations, so they compare only between sites with like neighbours, and to about 0.03 electron. In our tests an imbalance of under 0.2 electron followed the gradient poorly. In a few test crystals an s electron was worth about +3.6 mm/s of shift, and a p electron −0.4."]}, "run_times": {"this_property": ["r²SCAN single point with electric field gradients (9 atoms, 2,178 k-points): 19 s on 16 vCPUs (AMD EPYC).", "r²SCAN single point with electric field gradients (9 atoms, 1,134 k-points): 40 s on 4 vCPUs (AMD EPYC).", "r²SCAN single point (9 atoms, 539 k-points): 16 s on 4 vCPUs (AMD EPYC).", "Together these used 8.8 vCPU-minutes."]}}